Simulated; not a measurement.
{"formula": "Ba4Rh3O10", "space_group": "P2_1/c", "property": "magnetic moments under pressure", "method": {"name": "r²SCAN, from cells of slightly less and more volume with the shape and atoms relaxed, at 0 K", "program": "dft", "known_error": "In our tests of r²SCAN on three strongly magnetic metals, the net moment's fall with pressure was within 12% of the measured one in two of them, but three times too small in YFe₂, and in 29 crystals whose d ln m/d ln V was 1 or more, another meta-GGA found no magnetic order in half, and typically differed by a factor of two in the rest."}, "notes": ["The remaining notes are on the crystal's structure and ground state.", "Without a U, r²SCAN can turn an insulating oxide or halide with moments into a metal.", "r²SCAN can give a metal moments that are too large, or that the real one lacks, and can choose the wrong order."], "caution": "The crystal's structure or ground state is in some doubt; see the notes after the results.", "structure": {"cell": {"a": 7.256, "b": 13.183, "c": 5.74, "beta": 112.28}, "sites": [["Ba", "4e", 0.0713, 0.1392, 0.5246], ["Ba", "4e", 0.4763, 0.1052, 0.2296], ["Rh", "2a", 0, 0, 0], ["Rh", "4e", 0.2544, 0.6518, 0.6458], ["O", "4e", 0.0624, 0.1505, 0.0088], ["O", "4e", 0.2169, 0.5441, 0.3795], ["O", "4e", 0.2114, 0.5301, 0.8349], ["O", "4e", 0.2552, 0.7285, 0.9499], ["O", "4e", 0.4599, 0.1408, 0.7179]], "relaxed_in": "r²SCAN", "starting_structure": "a guess, made by putting other elements into another crystal's structure, and relaxing or resizing it with learned potentials"}, "values": {"log_moment_slope_with_log_volume": 0.13, "hydrostatic_bulk_modulus_GPa": 101}, "ground_state": {"method": "r²SCAN", "program": "dft", "energy_above_hull_meV_per_atom": 0, "magnetic_order": "ferromagnetic", "kind_of_order_is_decided_in_this_method": false}, "notes_on_the_results": {"notes": ["With 2% less and more volume (steps of 0.02 in ln V), and the shape and atoms relaxed, in the same magnetic order, the pressure changes by +2.11 and −1.92 GPa, which is a bulk modulus of 101 GPa. Each 1% of volume changes a by 0.29%, b by 0.35% and c by 0.36%, and the angles too.", "The integral of the spin density's size, which is 0.18 μB per atom, changes by −0.26% when squeezed and by +0.28% when stretched, so d ln m/d ln V is 0.13. The net moment doesn't change.", "The remaining notes are on the crystal's structure and ground state.", "The magnetic order is undecided, since the lowest states are too close to rank with confidence.", "The ground state leaves out spin–orbit coupling, which is strong on Rh, and can change or remove the moments, and with them the order and any gap."]}, "run_times": {"this_property": ["r²SCAN relaxation in a fixed cell, 7 runs (34 atoms, 168 k-points, spin-polarised): from 71 s (1 step) to 5.5 min (7 steps) on 16 vCPUs (AMD EPYC), summing to 25 min."]}}